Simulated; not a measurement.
{"formula": "Al17O21N3", "space_group": "P1", "property": "point defect", "of": {"defect": "C on O's site", "site": ["O", "1a", 0.1456, 0.904, 0.1723]}, "method": {"name": "r²SCAN supercell at one k-point, searched from several starting structures in PBEsol, relaxed in VASP, given its energies by single points in our DFT code, corrected for its size, and set against HSE06's band edges", "program": "VASP 6.6.1 for the supercells' structures, with our DFT code for their energies, our DFT code for the band edges and the permittivity, and pydefect 0.10.1 for the correction", "known_error": "Twenty-four acceptors' levels were 0.26 eV from measured ones on average, and mostly too deep; formation energies were 0.5 eV off for Schottky and Frenkel pairs, nearly all in halides, and a like calculation of neutral oxygen vacancies was 0.8 eV off. All those tests but the oxygen vacancies' had VASP's energies for the supercells, and not our DFT code's. The cells weren't relaxed again in our DFT code, which would usually change the energies only slightly. A capture's relaxation and emission peak are more sensitive to that."}, "notes": ["Charges from +4 to −2 were calculated, in a supercell of 82 atoms whose images lie 9.6 Å apart. There, at one mean-value k-point, away from Γ, VASP relaxed 25 defect structures with PBEsol, and then, with r²SCAN, the best at each charge that the defect held. A relaxation stops, often at its first step in the second functional, once it is predicted to gain under 4 meV more in the first or 8 meV in the second, and that gain is counted. One that runs out of steps may have up to 50 meV left. The size correction (after Kumagai and Oba) uses a static permittivity of 8.9 to 9.5 by axis. Of three sites it is on the one that is lowest at a charge of −2, by 0.57 and 1.60 eV in PBEsol. Its other charges were started only there, and on another site its levels may differ. Of the 21 sites that O has, only three were calculated.", "The remaining notes are on the crystal's structure and ground state.", "The gap in r²SCAN is typically 20 to 30% too narrow, by our tests."], "caution": "Some of these results are doubtful; see the notes after them.", "values": {"host_band_gap_eV": 5.87, "stable_charges": [4, 2, 1, 0, -1, -2], "further_charges_may_be_stable": true, "transition_levels": [{"charges": "+4/+2", "above_valence_band_eV": null, "below_conduction_band_eV": null}, {"charges": "+2/+1", "above_valence_band_eV": 0.98, "below_conduction_band_eV": 4.89}, {"charges": "+1/0", "above_valence_band_eV": 1.91, "below_conduction_band_eV": 3.96}, {"charges": "0/-1", "above_valence_band_eV": 2.05, "below_conduction_band_eV": 3.82}, {"charges": "-1/-2", "above_valence_band_eV": 3.65, "below_conduction_band_eV": 2.22}], "formation_energy_with_fermi_level_at_valence_band_top_eV": {"+4": null, "+2": 1.74, "+1": 2.72, "0": 4.64, "-1": 6.68, "-2": 10.33}, "formation_energy_with_fermi_level_in_mid_gap_eV": 3.75, "growth_for_these_energies": {"favours_the_defect": "most", "chemical_potentials_from_elements_at_0_K_eV": {"C": 0.0, "O": -5.25}, "in_equilibrium_with": ["the phases into which the crystal would decompose, in its place", "elemental C", "solid Al₂O₃ from the Materials Project", "solid Al₄CO₄ from the Materials Project"]}, "unpaired_electrons": {"+4": 0, "+2": 0, "+1": 1, "0": 0, "-1": 1, "-2": 0}, "capture_of_a_carrier": {"charge_before": -2, "captures": "hole", "zero_phonon_line_eV": 3.65, "relaxation_energy_eV": 1.25, "mean_phonon_energy_meV": 79, "huang_rhys_factor": 15.7, "classical_barrier_to_nonradiative_capture_eV": 1.15, "emission_peak_if_radiative_eV": 2.4, "emission_width_at_300_K_eV": 0.78}}, "structure": {"cell": {"a": 5.656, "b": 7.923, "c": 9.643, "alpha": 66.24, "beta": 73, "gamma": 89.6}, "sites": [["Al", "1a", 0, 0, 0], ["Al", "1a", 0.0035, 0.9971, 0.5058], ["Al", "1a", 0.0824, 0.7012, 0.8335], ["Al", "1a", 0.1705, 0.1707, 0.6706], ["Al", "1a", 0.1809, 0.6571, 0.1637], ["Al", "1a", 0.2632, 0.6252, 0.5082], ["Al", "1a", 0.3358, 0.3366, 0.8489], ["Al", "1a", 0.3517, 0.3309, 0.3306], ["Al", "1a", 0.419, 0.0327, 0.1677], ["Al", "1a", 0.5026, 0.9963, 0.5072], ["Al", "1a", 0.5951, 0.9652, 0.8413], ["Al", "1a", 0.6521, 0.6619, 0.6833], ["Al", "1a", 0.6692, 0.6589, 0.1627], ["Al", "1a", 0.744, 0.3687, 0.505], ["Al", "1a", 0.8243, 0.3295, 0.8465], ["Al", "1a", 0.8287, 0.8228, 0.3447], ["Al", "1a", 0.9233, 0.294, 0.1779], ["O", "1a", 0.0096, 0.2475, 0.0021], ["O", "1a", 0.0145, 0.2391, 0.5029], ["O", "1a", 0.1456, 0.904, 0.1723], ["O", "1a", 0.1682, 0.4164, 0.1891], ["O", "1a", 0.1678, 0.4046, 0.6833], ["O", "1a", 0.1694, 0.9242, 0.6612], ["O", "1a", 0.3206, 0.089, 0.843], ["O", "1a", 0.3272, 0.0814, 0.3427], ["O", "1a", 0.338, 0.5754, 0.8327], ["O", "1a", 0.3429, 0.5828, 0.3256], ["O", "1a", 0.4944, 0.7577, 0.0202], ["O", "1a", 0.504, 0.2407, 0.9958], ["O", "1a", 0.6619, 0.4175, 0.6837], ["O", "1a", 0.6679, 0.4205, 0.1813], ["O", "1a", 0.6804, 0.9111, 0.6662], ["O", "1a", 0.6897, 0.9046, 0.1726], ["O", "1a", 0.8415, 0.0676, 0.3468], ["O", "1a", 0.8399, 0.5764, 0.8219], ["O", "1a", 0.8477, 0.5951, 0.326], ["O", "1a", 0.9982, 0.7589, 0.5003], ["O", "1a", 1.0001, 0.7455, 0.0138], ["N", "1a", 0.4823, 0.2355, 0.5063], ["N", "1a", 0.5239, 0.7585, 0.506], ["N", "1a", 0.8615, 0.0944, 0.8359]], "relaxed_in": "r²SCAN", "starting_structure": "a calculated one from the Materials Project"}, "ground_state": {"method": "r²SCAN", "program": "our DFT code", "energy_above_hull_meV_per_atom": 52, "magnetic_order": "none"}, "notes_on_the_results": {"notes": ["Aligned by the mean electrostatic potential, HSE06's valence-band top lies 0.80 eV below r²SCAN's, and its conduction-band bottom 0.07 eV above r²SCAN's, whose gap is 4.99 eV with the supercell's settings. Unless it is said below, a deep level stays put while those edges move, so its depth changes by that edge's shift.", "The formation energies and levels are from single points in our DFT code with r²SCAN, at the same k-point, on the structures that VASP relaxed: the perfect cell's and the defect's at charges of +4, +3, +2, +1, 0, −1 and −2. The elements' energies are our DFT code's too, as the chemical potentials are. The structures, the spins, the orbitals that decide which states count and the relaxation that follows a capture are VASP's. So are r²SCAN's own gap and band edges above, and the energy by which the perfect crystal traps a carrier, which therefore compares only roughly with the energies here.", "At a charge of −2, it has 4 Al at 1.83 to 1.92 Å, where O had 4 Al at 1.84 to 2.00 Å. At a charge of −1, with one unpaired electron and 59% of the atoms' spin on one C, it has 4 Al at 1.87 to 2.00 Å, where O had 4 Al at 1.84 to 2.00 Å. At a charge of 0, it has 4 Al at 1.89 to 2.29 Å and 1 O at 1.90 Å, where O had 4 Al at 1.84 to 2.00 Å, and lies 0.3 Å off the site. At a charge of +1, with one unpaired electron and 66% of the atoms' spin on one C, it has 1 O at 1.61 Å and 2 Al at 1.92 to 2.01 Å, where O had 4 Al at 1.84 to 2.00 Å (of which 2 Al are now 2.15 to 2.64 Å away), and lies 0.6 Å off the site. At a charge of +2, it has 2 O at 1.57 Å and 3 Al at 1.96 to 2.16 Å, where O had 4 Al at 1.84 to 2.00 Å (of which 1 Al is now 3.15 Å away), and lies 1.1 Å off the site.", "These energies put the crystal 52 meV per atom above its competing phases of other formulas, so it is taken as level with them, which narrows the chemical potentials' range or fixes them.", "At a charge of −2 the defect can capture a hole from the valence-band top, which frees 3.65 eV. The atoms then move, by 1.4 amu^½ Å in mass-weighted distance, and give 1.25 eV to phonons, so the emission peaks at 2.40 eV. Of that relaxation, 0.45 eV is the correction for the cell's size, mostly for the ions' polarisation beyond it. The motion and its forces are only those within the cell. By the forces that set off that motion, the phonons' mean energy is 79 meV, and so the Huang–Rhys factor is 16. That makes the band 0.74 eV wide at half its height in the cold, and 0.78 eV at 300 K. The two states' parabolas cross 1.2 eV up, which is the classical barrier to capture without light. Any error in HSE06's gap passes into these energies. Stiff modes rule the phonons' mean energy, so the Huang–Rhys factor is a lower bound. The hole is taken from its band's edge, though by this method it first traps itself in this crystal, by 1.18 eV, which would lower the zero-phonon line by as much. In our tests in GaN, this method's emission peaks were 0.15 to 0.9 eV too low.", "Where this defect's charge is +4 or +3, an atom has left its site, or a carrier lies some way off, so the defect has no clear centre. The size correction's point charge is then put at whichever of several places, among the defect's parts, makes the correction largest. One point charge describes so extended a defect only roughly, so those energies and their levels are less sure.", "N₂ and O₂ are taken as no richer than at 1000 K and 1 bar, and all else is at 0 K. With the Fermi level less than 0.70 eV below the conduction-band bottom its energy is below zero, so it would form until it had pushed the Fermi level back. No growth is in equilibrium with so unstable a crystal. Its own atoms' chemical potentials are on average 0.05 eV higher than those that are used, and one element's may be many times that, which would shift the formation energies, but not the levels.", "The size correction reaches 3.1 eV, so the energy at a charge of +4 is less sure. The level (+4/+2) lies inside r²SCAN's own valence band, and would leave the gap if it moved with that edge to HSE06's. By this method, the last hole at a charge of +4 and +2 is bound hardly more deeply, if at all, than one that traps itself in the perfect crystal, which gains 1.18 eV with its self-interaction avoided. So it may belong or pass to the host, and those charges may not be stable. The charge 0 is stable by only 0.07 eV, which is within this method's error, so it may not be stable at all. Its structure at a charge of +4 isn't described here, and may differ by bonds that are broken or made. No charge more positive than +4 was calculated, though it may reach one, so a level may be missing, and the formation energy too high. Only the nearest neighbours are listed, so longer bonds may be left out. HSE06 often makes so wide a gap too narrow, by a few tenths of an eV or, in the widest, by over 2 eV, so levels may lie further from one edge or both than is given, and one just inside the true gap may be missed. The edges' error also passes into the formation energies of charged states, and of those with a shallow or localised carrier.", "At a charge of +3 another of the defect's structures may be lower than the one that was picked from the search in PBEsol, so that state's energy may be some tenths of an eV too high.", "At one or more charges, the potentials at the distant atoms, on which the correction for the supercell's size is aligned, disagree among themselves. So that correction is unusually uncertain there, and the values that it's likeliest to spoil aren't given."]}, "run_times": {"this_property": ["Our DFT code, r²SCAN single point (41 atoms, 36 k-points): 31 s on 4 vCPUs (Intel Xeon 6975P-C).", "Our DFT code, HSE06 single point with band energies (41 atoms, 16 k-points, bands at 2 k-points): 3.2 min on 16 vCPUs (AMD EPYC).", "Our DFT code, r²SCAN single point with band energies (41 atoms, 54 k-points, bands at 4 k-points): 38 s on 4 vCPUs (AMD EPYC 9R45).", "Our DFT code, r²SCAN DFPT Γ-point phonons, permittivity and Born charges with their ground state (41 atoms, 36 k-points, further k-points of its own for the field's response): 2.4 min on 16 vCPUs (AMD EPYC).", "pydefect, finite-size charge corrections, 29 runs: 2 to 3 s each on 4 vCPUs, summing to 65 s.", "Our DFT code, r²SCAN single point, 8 runs (82 atoms, 1 k-point): from 23 s to 80 s (spin-polarised, charged cell) on 4 vCPUs (Intel Xeon), summing to 6.5 min.", "Its runs, timed or not, include those on the perfect crystal, and any on an element, but not those behind its hull of competing phases."]}}